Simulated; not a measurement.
{"material": "Sr₀.₅Pb₀.₅HfO₃/Ca₀.₅Pb₀.₅ZrO₃ on KTaO₃(001)", "family": "junctions of perovskite oxides", "design": {"substrate": "KTaO3", "face": "001", "first": "Sr0.5Pb0.5HfO3", "second": "Ca0.5Pb0.5ZrO3"}, "junction": "Sr₀.₅Pb₀.₅HfO₃/Ca₀.₅Pb₀.₅ZrO₃ on KTaO₃(001)", "structure": "perovskite", "substrate": "KTaO₃", "face": "(001)", "method": {"program": "dft", "version": "0.2.0 for most permittivities and relaxations of superlattices", "settings": "PAW at 520 eV. Each layer is relaxed in r²SCAN as a strained bulk crystal. Its band edges are those of a dielectric-dependent hybrid, which is PBE0 with its share of exact exchange set once to the inverse of the layer's electronic permittivity in r²SCAN. r²SCAN adds the shifts from a finer k-mesh and from spin–orbit coupling. The potentials at the atoms of an r²SCAN superlattice line up the two layers, whose middles are held while the interfaces relax, and the barriers are the mean of its two interfaces'."}, "check_against_measurements": {"summary": "The barrier for holes was compared with five measured junctions (Schafranek et al., 2011; Treske et al., 2015; Baniecki et al., 2017; Kim et al., 2019; Hoffmann et al., 2026), which are too few for a verdict. Two of the five are photoemission values that their authors think 0.3 and 0.4 eV too small, and two more junctions were left out since laboratories disagree. Its mean error was 0.58 eV in a value, more than the measured values' mean size of 0.34 eV, and 0.43 eV in a change between two junctions, which beats predicting no change (0.73 eV) only through one of the five. Two barriers calculated as 1.1 eV were measured as 0.16 and 0.30 eV, and one calculated as −0.54 eV as 0.15 eV. HSE06, which hadn't been chosen beforehand, did better on the same five, with 0.37 eV in a value and 0.16 eV in a change. The barrier for electrons did worse than predicting no change, with a mean error of 1.2 eV on six junctions, whose values were derived from valence offsets and gaps, or from tunnelling fits that their authors call underestimates (Kim et al., 2017 and 2019; Cho et al., 2021). Alloys and the gaps are unchecked.", "properties": {"barrier for holes": {"bar": "missed, with too few cases, an error in a change of 0.43 eV, against a bar of 0.35 and 0.73 for predicting no change, and an error in a value of 0.58 eV, against a bar of 0.17", "least_change_taken_as_resolved": "0.75 eV"}}, "failed": {"barrier for electrons": "an error in a change of 0.83 eV, against a bar of 0.13 and 0.27 for predicting no change"}}, "warnings": "An alloy is one small ordered cell, the interfaces are undoped, and the atoms don't vibrate. Whether a layer could be grown, or would relax its strain, separate or take another structure, is untested. Each bulk layer keeps a centre of inversion, so a ferroelectric is calculated unpolarised. The superlattice's free planes can polarise. In five junctions with a titanate, barring their moves in the plane changed the r²SCAN line-up by up to 0.05 eV. Relaxed in the DFT code's r²SCAN, eleven alloys' lattice constants lay from 0.1% below to 0.8% above the interpolated ones, so an alloy's strains can be out by that much. Two B cations in equal amounts are in rock-salt order, whose gap may be far from a random alloy's. The layers share an AO plane at one interface and a BO₂ plane at the other, and the barriers are the mean of the two. Those planes leave no charge even where the cations' valences differ, so any electron gas is left out.", "definitions": "The barrier for electrons is the second layer's conduction edge less the first's, and that for holes is the first's valence edge less the second's. Of the four methods, the last is the result, and the only one that the check against measurements speaks of. The substrate only sets the lattice in the plane. Strain is positive under tension, against a lattice that in an alloy is interpolated linearly between calculated ones.", "barriers_from_the_first_layer_into_the_second_eV": {"r²SCAN": {"electrons": -0.057, "holes": -0.348}, "HSE06": {"electrons": 0.111, "holes": -0.36}, "dielectric-dependent hybrid": {"electrons": 0.078, "holes": -0.369}, "that hybrid with spin–orbit coupling": {"electrons": 0.795, "holes": -0.371}}, "calculated_alignment": "staggered (type II)", "layers": [{"material": "Sr₀.₅Pb₀.₅HfO₃", "is_an_ordered_model_of_an_alloy": true, "strains_along_the_cell_vectors_in_the_plane_percent": [-2.66, -2.66], "principal_strains_in_the_plane_percent": [-2.66, -2.66], "strain_along_the_growth_percent": 2.63, "mean_bonds_A": {"Hf–O": 2.069}, "mean_B_O_B_angles_degrees": {"in the plane": 153.6, "across the plane": 172.0}, "electronic_permittivity_r2scan": 4.93, "share_of_exact_exchange": 0.203, "orbitals_of_the_edges_r2scan": {"valence": {"O 2p": 0.756, "Pb 6s": 0.237}, "conduction": {"O 2s": 0.117, "O 2p": 0.098, "Hf 5s": 0.006, "Hf 6s": 0.011, "Hf 5d": 0.05, "Sr 5s": 0.056, "Pb 6p": 0.656}}, "gap_eV": {"r²SCAN": 3.683, "HSE06": 4.276, "dielectric-dependent hybrid": 4.632, "that hybrid with spin–orbit coupling": 3.877}, "structure_before_relaxing_A": {"symbols": ["O", "O", "O", "O", "O", "O", "O", "O", "O", "O", "O", "O", "Hf", "Hf", "Hf", "Hf", "Sr", "Pb", "Sr", "Pb"], "cell": [[5.643, 0.0, 0.0], [0.0, 5.643, 0.0], [0.0, 0.0, 8.331513]], "positions": [[1.269675, 1.551825, -0.208293], [4.091175, 1.269675, 0.208293], [1.551825, 4.373325, -0.208293], [4.373325, 4.091175, 0.208293], [0.282143, 0.0, 2.082878], [2.539357, 2.8215, 2.082878], [1.551825, 1.269675, 4.374049], [4.373325, 1.551825, 3.957464], [1.269675, 4.091175, 4.374049], [4.091175, 4.373325, 3.957464], [-0.282143, 0.0, 6.248635], [3.103643, 2.8215, 6.248635], [0.0, 0.0, 0.0], [2.8215, 2.8215, 0.0], [0.0, 0.0, 4.165756], [2.8215, 2.8215, 4.165756], [2.8215, 0.0, 2.082878], [0.0, 2.8215, 2.082878], [2.8215, 0.0, 6.248635], [0.0, 2.8215, 6.248635]]}, "structure_after_relaxing_A": {"symbols": ["O", "O", "O", "O", "O", "O", "O", "O", "O", "O", "O", "O", "Hf", "Hf", "Hf", "Hf", "Sr", "Pb", "Sr", "Pb"], "cell": [[5.643, 0.0, 0.0], [0.0, 5.643, 0.0], [0.0, -0.034654, 8.41367]], "positions": [[1.098624, 1.689045, 8.322818], [3.892797, 1.072461, 0.077017], [1.750203, 4.535886, 8.336653], [4.544376, 3.919302, 0.090852], [0.131421, -0.008663, 2.103418], [2.659625, 2.812837, 2.103418], [1.750203, 1.055134, 4.283852], [4.544376, 1.706372, 4.115983], [1.098624, 3.901975, 4.297687], [3.892797, 4.553213, 4.129818], [5.511579, -0.02599, 6.310253], [2.983375, 2.79551, 6.310253], [-0.0, 0.0, -0.0], [2.8215, 2.8215, -0.0], [-0.0, -0.017327, 4.206835], [2.8215, 2.804173, 4.206835], [2.80813, -0.008663, 2.103418], [0.065913, 2.812837, 2.103418], [2.83487, -0.02599, 6.310253], [-0.065913, 2.79551, 6.310253]]}}, {"material": "Ca₀.₅Pb₀.₅ZrO₃", "is_an_ordered_model_of_an_alloy": true, "strains_along_the_cell_vectors_in_the_plane_percent": [-2.0, -2.0], "principal_strains_in_the_plane_percent": [-2.0, -2.0], "strain_along_the_growth_percent": 1.77, "mean_bonds_A": {"Zr–O": 2.092}, "mean_B_O_B_angles_degrees": {"in the plane": 148.7, "across the plane": 153.3}, "electronic_permittivity_r2scan": 5.05, "share_of_exact_exchange": 0.198, "orbitals_of_the_edges_r2scan": {"valence": {"O 2p": 0.729, "Pb 6s": 0.26, "Pb 6p": 0.007}, "conduction": {"O 2p": 0.012, "Zr 4d": 0.958, "Pb 6p": 0.024}}, "gap_eV": {"r²SCAN": 3.278, "HSE06": 4.027, "dielectric-dependent hybrid": 4.341, "that hybrid with spin–orbit coupling": 4.301}, "structure_before_relaxing_A": {"symbols": ["O", "O", "O", "O", "O", "O", "O", "O", "O", "O", "O", "O", "Zr", "Zr", "Zr", "Zr", "Ca", "Pb", "Ca", "Pb"], "cell": [[5.643, 0.0, 0.0], [0.0, 5.643, 0.0], [0.0, 0.0, 8.243179]], "positions": [[1.269675, 1.551825, -0.206055], [4.091175, 1.269675, 0.206055], [1.551825, 4.373325, -0.206055], [4.373325, 4.091175, 0.206055], [0.282183, 0.0, 2.060795], [2.539317, 2.8215, 2.060795], [1.269675, 1.551825, 4.327645], [4.091175, 1.269675, 3.915534], [1.551825, 4.373325, 4.327645], [4.373325, 4.091175, 3.915534], [-0.282183, 0.0, 6.182384], [3.103683, 2.8215, 6.182384], [0.0, 0.0, 0.0], [2.8215, 2.8215, 0.0], [0.0, 0.0, 4.12159], [2.8215, 2.8215, 4.12159], [2.8215, 0.0, 2.060795], [0.0, 2.8215, 2.060795], [2.8215, 0.0, 6.182384], [0.0, 2.8215, 6.182384]]}, "structure_after_relaxing_A": {"symbols": ["O", "O", "O", "O", "O", "O", "O", "O", "O", "O", "O", "O", "Zr", "Zr", "Zr", "Zr", "Ca", "Pb", "Ca", "Pb"], "cell": [[5.643, 0.0, 0.0], [0.0, 5.643, 0.0], [0.0, 0.0, 8.288402]], "positions": [[1.134214, 1.686182, 7.971784], [3.900642, 1.084156, 0.402087], [1.742358, 4.558844, 7.886315], [4.508786, 3.956818, 0.316618], [0.51428, -0.003283, 2.0721], [2.422263, 3.064694, 2.0721], [1.134214, 1.686182, 4.460819], [3.900642, 1.084156, 3.742114], [1.742358, 4.558844, 4.546288], [4.508786, 3.956818, 3.827583], [5.12872, 0.003283, 6.216301], [3.220737, 2.578306, 6.216301], [0.0, 0.0, -0.0], [2.8215, 2.8215, -0.0], [0.0, 0.0, 4.144201], [2.8215, 2.8215, 4.144201], [2.847648, -0.207283, 2.0721], [-0.023407, 2.68145, 2.0721], [2.795352, 0.207283, 6.216301], [0.023407, 2.96155, 6.216301]]}}], "superlattice": {"thicknesses_A": {"Ca₀.₅Pb₀.₅ZrO₃": 22.8, "Sr₀.₅Pb₀.₅HfO₃": 27.3}, "atoms_held": [1, 3, 6, 8, 11, 14, 17, 20, 23, 26, 29, 31, 34, 36, 39, 42, 45, 48, 51, 53, 56, 59, 63, 66, 70, 73, 76, 79, 82, 85, 89, 92, 95, 98, 102, 105, 108, 111, 115, 118], "structure_before_relaxing_A": {"symbols": ["O", "O", "O", "O", "O", "O", "O", "O", "O", "O", "O", "O", "O", "O", "O", "O", "O", "O", "O", "O", "O", "O", "O", "O", "O", "O", "O", "O", "O", "O", "O", "O", "O", "Zr", "Zr", "Zr", "Zr", "Zr", "Zr", "Zr", "Zr", "Zr", "Zr", "Zr", "Ca", "Ca", "Ca", "Pb", "Pb", "Pb", "Ca", "Ca", "Pb", "Pb", "Pb", "O", "O", "O", "O", "O", "O", "O", "O", "O", "O", "O", "O", "O", "O", "O", "O", "O", "O", "O", "O", "O", "O", "O", "O", "O", "O", "O", "O", "O", "O", "O", "O", "O", "O", "O", "O", "O", "O", "O", "Hf", "Hf", "Hf", "Hf", "Hf", "Hf", "Hf", "Hf", "Hf", "Hf", "Hf", "Hf", "Hf", "Sr", "Sr", "Sr", "Pb", "Pb", "Pb", "Sr", "Sr", "Sr", "Sr", "Pb", "Pb", "Pb"], "cell": [[5.643, 0.0, 0.0], [0.0, 5.643, 0.0], [0.0, -0.112625, 50.137533]], "positions": [[1.134214, 1.573557, 49.820915], [1.134214, 1.686182, 7.971784], [1.134214, 1.686182, 16.260186], [3.900642, 1.084156, 8.690489], [3.900642, 1.084156, 16.978891], [1.742358, 4.446218, 49.735446], [1.742358, 4.558844, 7.886315], [1.742358, 4.558844, 16.174717], [4.508786, 3.956818, 8.60502], [4.508786, 3.956818, 16.893422], [0.51428, -0.003283, 2.0721], [0.51428, -0.003283, 10.360502], [0.51428, -0.003283, 18.648904], [2.422263, 3.064694, 2.0721], [2.422263, 3.064694, 10.360502], [2.422263, 3.064694, 18.648904], [1.134214, 1.686182, 4.460819], [1.134214, 1.686182, 12.749221], [1.134214, 1.686182, 21.037623], [3.900642, 1.084156, 3.742114], [3.900642, 1.084156, 12.030516], [3.900642, 1.084156, 20.318918], [1.742358, 4.558844, 4.546288], [1.742358, 4.558844, 12.83469], [1.742358, 4.558844, 21.123092], [4.508786, 3.956818, 3.827583], [4.508786, 3.956818, 12.115985], [4.508786, 3.956818, 20.404387], [5.12872, 0.003283, 6.216301], [5.12872, 0.003283, 14.504703], [3.220737, 2.578306, 6.216301], [3.220737, 2.578306, 14.504703], [3.220737, 2.578306, 22.793105], [-0.0, -0.0, 0.0], [-0.0, -0.0, 8.288402], [-0.0, -0.0, 16.576804], [2.8215, 2.8215, 8.288402], [2.8215, 2.8215, 16.576804], [-0.0, -0.0, 4.144201], [-0.0, -0.0, 12.432603], [-0.0, -0.0, 20.721005], [2.8215, 2.8215, 4.144201], [2.8215, 2.8215, 12.432603], [2.8215, 2.8215, 20.721005], [2.847648, 5.435717, 2.0721], [2.847648, 5.435717, 10.360502], [2.847648, 5.435717, 18.648904], [5.619593, 2.68145, 2.0721], [5.619593, 2.68145, 10.360502], [5.619593, 2.68145, 18.648904], [2.795352, 0.207283, 6.216301], [2.795352, 0.207283, 14.504703], [0.023407, 2.96155, 6.216301], [0.023407, 2.96155, 14.504703], [0.023407, 2.96155, 22.793105], [1.098624, 1.715035, 24.805671], [1.098624, 1.680381, 33.219341], [1.098624, 1.645727, 41.633011], [3.892797, 1.063797, 24.97354], [3.892797, 1.029143, 33.38721], [3.892797, 0.994489, 41.80088], [3.892797, 1.072461, 0.077017], [1.750203, 4.561876, 24.819506], [1.750203, 4.527222, 33.233176], [1.750203, 4.492568, 41.646846], [4.544376, 3.910638, 24.987375], [4.544376, 3.875984, 33.401045], [4.544376, 3.84133, 41.814715], [4.544376, 3.919302, 0.090852], [0.131421, -0.017327, 26.999941], [0.131421, -0.051981, 35.413611], [0.131421, -0.086635, 43.827281], [2.659625, 2.804173, 26.999941], [2.659625, 2.769519, 35.413611], [2.659625, 2.734865, 43.827281], [1.750203, 1.04647, 29.180375], [1.750203, 1.011816, 37.594045], [1.750203, 0.977162, 46.007715], [4.544376, 1.697708, 29.012506], [4.544376, 1.663054, 37.426176], [4.544376, 1.6284, 45.839846], [1.098624, 3.893311, 29.19421], [1.098624, 3.858657, 37.60788], [1.098624, 3.824003, 46.02155], [3.892797, 4.544549, 29.026341], [3.892797, 4.509895, 37.440011], [3.892797, 4.475241, 45.853681], [5.511579, 0.0, 22.793106], [5.511579, -0.034654, 31.206776], [5.511579, -0.069308, 39.620446], [5.511579, -0.103962, 48.034116], [2.983375, 2.786846, 31.206776], [2.983375, 2.752192, 39.620446], [2.983375, 2.717538, 48.034116], [-0.0, -0.008664, 24.896523], [-0.0, -0.043318, 33.310193], [-0.0, -0.077972, 41.723863], [2.8215, 2.812836, 24.896523], [2.8215, 2.778182, 33.310193], [2.8215, 2.743528, 41.723863], [2.8215, 2.8215, -0.0], [-0.0, -0.025991, 29.103358], [-0.0, -0.060645, 37.517028], [-0.0, -0.095299, 45.930698], [2.8215, 2.795509, 29.103358], [2.8215, 2.760855, 37.517028], [2.8215, 2.726201, 45.930698], [2.80813, -0.017327, 26.999941], [2.80813, -0.051981, 35.413611], [2.80813, -0.086635, 43.827281], [0.065913, 2.804173, 26.999941], [0.065913, 2.769519, 35.413611], [0.065913, 2.734865, 43.827281], [2.83487, 0.0, 22.793106], [2.83487, -0.034654, 31.206776], [2.83487, -0.069308, 39.620446], [2.83487, -0.103962, 48.034116], [5.577087, 2.786846, 31.206776], [5.577087, 2.752192, 39.620446], [5.577087, 2.717538, 48.034116]]}, "structure_after_relaxing_A": {"symbols": ["O", "O", "O", "O", "O", "O", "O", "O", "O", "O", "O", "O", "O", "O", "O", "O", "O", "O", "O", "O", "O", "O", "O", "O", "O", "O", "O", "O", "O", "O", "O", "O", "O", "Zr", "Zr", "Zr", "Zr", "Zr", "Zr", "Zr", "Zr", "Zr", "Zr", "Zr", "Ca", "Ca", "Ca", "Pb", "Pb", "Pb", "Ca", "Ca", "Pb", "Pb", "Pb", "O", "O", "O", "O", "O", "O", "O", "O", "O", "O", "O", "O", "O", "O", "O", "O", "O", "O", "O", "O", "O", "O", "O", "O", "O", "O", "O", "O", "O", "O", "O", "O", "O", "O", "O", "O", "O", "O", "O", "Hf", "Hf", "Hf", "Hf", "Hf", "Hf", "Hf", "Hf", "Hf", "Hf", "Hf", "Hf", "Hf", "Sr", "Sr", "Sr", "Pb", "Pb", "Pb", "Sr", "Sr", "Sr", "Sr", "Pb", "Pb", "Pb"], "cell": [[5.643, 0.0, 0.0], [0.0, 5.643, 0.0], [0.0, -0.112625, 50.137533]], "positions": [[1.092069, 1.617228, 49.943075], [1.134214, 1.686182, 7.971784], [1.127859, 1.690881, 16.262388], [3.900642, 1.084156, 8.690489], [3.88663, 1.070207, 16.973486], [1.754251, 4.444422, 49.90856], [1.742358, 4.558844, 7.886315], [1.742491, 4.559828, 16.183221], [4.508786, 3.956818, 8.60502], [4.523306, 3.941277, 16.874002], [0.442985, -0.009433, 2.07815], [0.51428, -0.003283, 10.360502], [0.486307, 0.014848, 18.633854], [2.475605, 3.052052, 2.060451], [2.422263, 3.064694, 10.360502], [2.452603, 3.045366, 18.640102], [1.112693, 1.695189, 4.423943], [1.134214, 1.686182, 12.749221], [1.122706, 1.708549, 21.018403], [3.866161, 1.059584, 3.743803], [3.900642, 1.084156, 12.030516], [3.895362, 1.068807, 20.370807], [1.736352, 4.563126, 4.522708], [1.742358, 4.558844, 12.83469], [1.757837, 4.56656, 20.94889], [4.530056, 3.923865, 3.879203], [4.508786, 3.956818, 12.115985], [4.532194, 3.941518, 20.475587], [5.12416, 0.010309, 6.219227], [5.12872, 0.003283, 14.504703], [3.209002, 2.573359, 6.212209], [3.220737, 2.578306, 14.504703], [3.141013, 2.755896, 22.827838], [0.018225, -0.019232, 0.010254], [0.0, 0.0, 8.288402], [-0.00993, 0.003272, 16.56525], [2.8215, 2.8215, 8.288402], [2.826675, 2.819276, 16.569868], [-0.030492, 0.00445, 4.155773], [0.0, 0.0, 12.432603], [0.020592, -7.9e-05, 20.697726], [2.822054, 2.824967, 4.145375], [2.8215, 2.8215, 12.432603], [2.815723, 2.816961, 20.710362], [2.785843, 5.456032, 2.042029], [2.847648, 5.435717, 10.360502], [2.821058, 5.435093, 18.665731], [5.636767, 2.697859, 2.04144], [5.619593, 2.68145, 10.360502], [5.634097, 2.696428, 18.655846], [2.786467, 0.204688, 6.210496], [2.795352, 0.207283, 14.504703], [0.017889, 2.9616, 6.204892], [0.023407, 2.96155, 14.504703], [-0.021553, 2.935978, 22.852831], [1.146701, 1.686924, 24.715262], [1.098624, 1.680381, 33.219341], [1.10373, 1.646038, 41.650496], [3.916086, 1.100314, 25.086072], [3.892797, 1.029143, 33.38721], [3.899681, 1.001675, 41.819672], [3.878293, 1.061479, 0.321764], [1.724219, 4.547372, 24.778678], [1.750203, 4.527222, 33.233176], [1.754959, 4.497762, 41.625548], [4.52128, 3.95231, 25.118814], [4.544376, 3.875984, 33.401045], [4.552194, 3.838852, 41.793934], [4.523425, 3.920445, 0.133331], [0.201297, 0.026585, 27.017604], [0.131421, -0.051981, 35.413611], [0.144094, -0.167981, 43.823083], [2.605541, 2.799425, 27.018397], [2.659625, 2.769519, 35.413611], [2.649689, 2.79189, 43.824995], [1.755229, 1.046181, 29.224969], [1.750203, 1.011816, 37.594045], [1.733359, 1.002757, 45.984508], [4.538521, 1.689595, 29.01091], [4.544376, 1.663054, 37.426176], [4.535748, 1.625435, 45.741926], [1.099312, 3.891744, 29.213528], [1.098624, 3.858657, 37.60788], [1.140737, 3.87055, 46.099914], [3.907541, 4.533786, 29.010657], [3.892797, 4.509895, 37.440011], [3.900955, 4.474323, 45.861429], [5.35345, -0.029606, 22.823374], [5.502515, -0.041822, 31.2124], [5.511579, -0.069308, 39.620446], [5.416526, 0.018296, 48.022781], [2.992452, 2.800246, 31.212727], [2.983375, 2.752192, 39.620446], [3.061632, 2.609731, 48.035484], [-0.014498, 0.014742, 24.913107], [0.0, -0.043318, 33.310193], [0.003674, -0.07455, 41.723675], [2.837516, 2.835354, 24.921131], [2.8215, 2.778182, 33.310193], [2.823128, 2.750797, 41.724589], [2.803395, 2.799144, 0.001621], [0.009242, -0.025643, 29.109425], [0.0, -0.060645, 37.517028], [-0.006526, -0.087025, 45.927672], [2.819425, 2.793469, 29.112871], [2.8215, 2.760855, 37.517028], [2.83068, 2.730346, 45.928501], [2.805285, -0.021702, 27.016566], [2.80813, -0.051981, 35.413611], [2.809189, -0.08137, 43.834236], [0.063437, 2.78782, 27.037078], [0.065913, 2.769519, 35.413611], [0.071879, 2.785995, 43.807376], [2.798426, 0.131415, 22.843937], [2.844641, -0.04157, 31.214712], [2.83487, -0.069308, 39.620446], [2.83252, -0.088883, 47.996787], [5.578596, 2.790416, 31.217191], [5.577087, 2.752192, 39.620446], [5.580744, 2.671921, 48.017036]]}}, "run_times": ["r²SCAN relaxation of a strained layer in the DFT code, 4 runs (20 atoms): 41 to 72 s each on 16 vCPUs (AMD EPYC, Intel Xeon).", "r²SCAN bands and permittivity of a strained layer in the DFT code, 2 runs (20 atoms): 177 to 212 s each on 16 vCPUs (Intel Xeon).", "r²SCAN, HSE06, dielectric-dependent hybrid and spin–orbit levels of a strained layer in the DFT code, 2 runs (20 atoms): 160 to 161 s each on 16 vCPUs (AMD EPYC).", "r²SCAN relaxation of the superlattice (120 atoms): 427 s on 16 vCPUs (Intel Xeon)."]}